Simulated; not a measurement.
{"series": "HfO2 with n Y on cation sites, n Sc on cation sites and n anion vacancies, in a cell of 32 formula units, stress-free", "what_changes": "the number n", "about": "These values are gathered from the members' own records, and the series may have further members that aren't given here. A pair of members is compared in the methods that have both. The methods disagree on it if two put it in opposite orders, each by more than any stated margin, and it's otherwise too close to tell if one is within that margin. Signs are counted likewise. A percentage is null where the mean size is within the margin. Agreement between methods doesn't show that they're right.", "quantities": [{"quantity": "the monoclinic (P2₁/c) phase's energy over the polar phase's, in meV per formula unit", "methods_and_checks": ["DFT, from structures that the learned potential PET-MAD proposed. Each semilocal functional has its own relaxations, and any other method is a single point on those of r²SCAN+rVV10. The nearest checks against measurements follow, for r²SCAN+rVV10. The tetragonal phase's energy over the monoclinic's at 0 K, against the heats of that change in hot HfO2 and ZrO2: 28% too high on 2 values (mark 30%); the change is 98% off. This missed our marks. Whether the dopants with which one lab found a high remanent polarisation (Y, La, Sr, Ba, Nd, Sm and Er) favour polar over monoclinic HfO2, at 6.25%, more than those with a low one (Al, Ga, In, Mg, Co and Ni): 42 of 42 pairs go the right way. This met our marks. The order within either group wasn't tested. Which way HfO2's phases move with more Y, Sr, Ba, Mg or Ce, against experiment: 5 of 6 go the right way. This met our marks. The wrong one is Mg's."], "members": [{"member": "n = 0 (Hf32O64)", "r²SCAN+rVV10": -44.2, "r²SCAN": -61.7, "PBEsol": -60.8, "LDA": -49.6, "HSE06": -69.3, "RPA@r²SCAN": -45.1}, {"member": "n = 1 (Hf30YScO63)", "r²SCAN+rVV10": -40.4, "r²SCAN": -56.6, "PBEsol": -55.6, "LDA": -44.8, "HSE06": -64.7}, {"member": "n = 2 (Hf28Y2Sc2O62)", "r²SCAN": -51.0, "PBEsol": -49.6, "LDA": -37.5, "HSE06": -61.6}]}, {"quantity": "the tetragonal (P4₂/nmc) phase's energy over the polar phase's, in meV per formula unit", "methods_and_checks": ["DFT, from structures that the learned potential PET-MAD proposed. Each semilocal functional has its own relaxations, and any other method is a single point on those of r²SCAN+rVV10. The nearest checks against measurements follow, for r²SCAN+rVV10. The tetragonal phase's energy over the monoclinic's at 0 K, against the heats of that change in hot HfO2 and ZrO2: 28% too high on 2 values (mark 30%); the change is 98% off. This missed our marks. Whether the dopants with which one lab found a high remanent polarisation (Y, La, Sr, Ba, Nd, Sm and Er) favour polar over monoclinic HfO2, at 6.25%, more than those with a low one (Al, Ga, In, Mg, Co and Ni): 42 of 42 pairs go the right way. This met our marks. The order within either group wasn't tested. Which way HfO2's phases move with more Y, Sr, Ba, Mg or Ce, against experiment: 5 of 6 go the right way. This met our marks. The wrong one is Mg's."], "members": [{"member": "n = 0 (Hf32O64)", "r²SCAN+rVV10": 81.3, "r²SCAN": 82.7, "PBEsol": 75.3, "LDA": 68.3, "HSE06": 77.2, "RPA@r²SCAN": 74.4}, {"member": "n = 1 (Hf30YScO63)", "note": "Its own record lists a doubt. The cell that is listed as tetragonal is so only on average. It has distorted with the cell's own period, and only 61% of the Hf and Zr that could have eight bonds keep them. An undistorted tetragonal phase would lie higher.", "r²SCAN+rVV10": 40.3, "r²SCAN": 41.1, "PBEsol": 36.2, "LDA": 30.6, "HSE06": 37.1}, {"member": "n = 2 (Hf28Y2Sc2O62)", "note": "Its own record lists a doubt. The cell that is listed as tetragonal is so only on average. It has distorted with the cell's own period, and only 43% of the Hf and Zr that could have eight bonds keep them. An undistorted tetragonal phase would lie higher.", "r²SCAN": -5.5, "PBEsol": -8.9, "LDA": -17.0, "HSE06": -8.9}]}, {"quantity": "the polar phase's gap, in eV", "methods_and_checks": ["DFT, from structures that the learned potential PET-MAD proposed. Each semilocal functional has its own relaxations, and any other method is a single point on those of r²SCAN+rVV10. The gap counts a defect's level. The nearest checks against measurements follow. The HSE06 gap, against a film of Hf0.5Zr0.5O2: 6% too high on 1 value (mark 10%). This met our marks."], "members": [{"member": "n = 0 (Hf32O64)", "r²SCAN+rVV10": 4.98, "r²SCAN": 4.98, "PBEsol": 4.38, "LDA": 4.37, "HSE06": 6.14, "G₀W₀@r²SCAN": 6.47}, {"member": "n = 1 (Hf30YScO63)", "r²SCAN+rVV10": 3.91, "r²SCAN": 4.0, "PBEsol": 3.53, "LDA": 3.48, "HSE06": 5.08}, {"member": "n = 2 (Hf28Y2Sc2O62)", "r²SCAN+rVV10": 4.06, "r²SCAN": 4.15, "PBEsol": 3.64, "LDA": 3.59, "HSE06": 5.2}], "agreement": {"margin": 0.03, "all methods": {"on_each_member's_sign": {"agree": 3, "disagree": 0}, "on_each_pair's_order": {"agree": 3, "disagree": 0}}, "r²SCAN against r²SCAN+rVV10": {"on_each_member's_sign": {"agree": 3, "disagree": 0}, "on_each_pair's_order": {"agree": 3, "disagree": 0}, "mean_difference": 0.06, "mean_absolute_difference_as_percent_of_the_mean_size": 1.4, "mean_absolute_difference_in_changes_between_members_as_percent_of_their_mean_size": 8.4}, "PBEsol against r²SCAN+rVV10": {"on_each_member's_sign": {"agree": 3, "disagree": 0}, "on_each_pair's_order": {"agree": 3, "disagree": 0}, "mean_difference": -0.467, "mean_absolute_difference_as_percent_of_the_mean_size": 10.8, "mean_absolute_difference_in_changes_between_members_as_percent_of_their_mean_size": 20.6}, "LDA against r²SCAN+rVV10": {"on_each_member's_sign": {"agree": 3, "disagree": 0}, "on_each_pair's_order": {"agree": 3, "disagree": 0}, "mean_difference": -0.503, "mean_absolute_difference_as_percent_of_the_mean_size": 11.7, "mean_absolute_difference_in_changes_between_members_as_percent_of_their_mean_size": 16.8}, "HSE06 against r²SCAN+rVV10": {"on_each_member's_sign": {"agree": 3, "disagree": 0}, "on_each_pair's_order": {"agree": 3, "disagree": 0}, "mean_difference": 1.16, "mean_absolute_difference_as_percent_of_the_mean_size": 26.8, "mean_absolute_difference_in_changes_between_members_as_percent_of_their_mean_size": 2.8}}}, {"quantity": "the barrier to uniform reversal by the tetragonal structure, in meV per formula unit", "methods_and_checks": ["DFT, from structures that the learned potential PET-MAD proposed. Each semilocal functional has its own relaxations, and any other method is a single point on those of r²SCAN+rVV10. A barrier is its top over the starting state, so it leaves out the larger climb from any lower structure on the way. Barriers have no measured values. The nearest checks against measurements follow, for r²SCAN+rVV10. The steepest slope of a uniform reversal's energy against its polarisation, on the route where it's least, against the coercive fields along c of (111) HfO2 films with Ce, Y or Zr: 7.7 times as large on 5 values (mark 50%). This missed our marks. Films switch by nuclei and moving walls."], "members": [{"member": "n = 0 (Hf32O64)", "r²SCAN+rVV10": 85.6, "r²SCAN": 84.6, "PBEsol": 79.8, "LDA": 78.9, "HSE06": 80.2, "RPA@r²SCAN": 83.9}, {"member": "n = 1 (Hf30YScO63)", "r²SCAN+rVV10": 66.3, "r²SCAN": 67.3, "PBEsol": 62.2, "LDA": 58.8, "HSE06": 62.7}, {"member": "n = 2 (Hf28Y2Sc2O62)", "r²SCAN+rVV10": 45.0, "r²SCAN": 47.4, "PBEsol": 41.5, "LDA": 35.9, "HSE06": 42.1}], "agreement": {"margin": 2.0, "all methods": {"on_each_member's_sign": {"agree": 3, "disagree": 0}, "on_each_pair's_order": {"agree": 3, "disagree": 0}}, "r²SCAN against r²SCAN+rVV10": {"on_each_member's_sign": {"agree": 3, "disagree": 0}, "on_each_pair's_order": {"agree": 3, "disagree": 0}, "mean_difference": 0.8, "mean_absolute_difference_as_percent_of_the_mean_size": 2.2, "mean_absolute_difference_in_changes_between_members_as_percent_of_their_mean_size": 8.4}, "PBEsol against r²SCAN+rVV10": {"on_each_member's_sign": {"agree": 3, "disagree": 0}, "on_each_pair's_order": {"agree": 3, "disagree": 0}, "mean_difference": -4.47, "mean_absolute_difference_as_percent_of_the_mean_size": 6.8, "mean_absolute_difference_in_changes_between_members_as_percent_of_their_mean_size": 5.7}, "LDA against r²SCAN+rVV10": {"on_each_member's_sign": {"agree": 3, "disagree": 0}, "on_each_pair's_order": {"agree": 3, "disagree": 0}, "mean_difference": -7.77, "mean_absolute_difference_as_percent_of_the_mean_size": 11.8, "mean_absolute_difference_in_changes_between_members_as_percent_of_their_mean_size": 5.9}, "HSE06 against r²SCAN+rVV10": {"on_each_member's_sign": {"agree": 3, "disagree": 0}, "on_each_pair's_order": {"agree": 3, "disagree": 0}, "mean_difference": -3.97, "mean_absolute_difference_as_percent_of_the_mean_size": 6.0, "mean_absolute_difference_in_changes_between_members_as_percent_of_their_mean_size": 6.2}}}, {"quantity": "the barrier to uniform reversal across the cation planes, in meV per formula unit", "methods_and_checks": ["DFT, from structures that the learned potential PET-MAD proposed. Each semilocal functional has its own relaxations, and any other method is a single point on those of r²SCAN+rVV10. A barrier is its top over the starting state, so it leaves out the larger climb from any lower structure on the way. Barriers have no measured values. The nearest checks against measurements follow, for r²SCAN+rVV10. The steepest slope of a uniform reversal's energy against its polarisation, on the route where it's least, against the coercive fields along c of (111) HfO2 films with Ce, Y or Zr: 7.7 times as large on 5 values (mark 50%). This missed our marks. Films switch by nuclei and moving walls."], "members": [{"member": "n = 0 (Hf32O64)", "r²SCAN+rVV10": 167.7, "r²SCAN": 182.0, "PBEsol": 170.5, "LDA": 166.2, "HSE06": 200.1, "RPA@r²SCAN": 180.2}, {"member": "n = 1 (Hf30YScO63)", "r²SCAN+rVV10": 166.3, "r²SCAN": 177.6, "PBEsol": 165.8, "LDA": 162.3, "HSE06": 194.1}, {"member": "n = 2 (Hf28Y2Sc2O62)", "r²SCAN+rVV10": 167.0, "r²SCAN": 176.5, "PBEsol": 165.9, "LDA": 163.5, "HSE06": 193.1}], "agreement": {"margin": 2.0, "all methods": {"on_each_member's_sign": {"agree": 3, "disagree": 0}, "on_each_pair's_order": {"agree": 0, "disagree": 0, "too_close_to_tell": 3}}, "r²SCAN against r²SCAN+rVV10": {"on_each_member's_sign": {"agree": 3, "disagree": 0}, "on_each_pair's_order": {"agree": 0, "disagree": 0, "too_close_to_tell": 3}, "mean_difference": 11.7, "mean_absolute_difference_as_percent_of_the_mean_size": 7.0, "mean_absolute_difference_in_changes_between_members_as_percent_of_their_mean_size": null}, "PBEsol against r²SCAN+rVV10": {"on_each_member's_sign": {"agree": 3, "disagree": 0}, "on_each_pair's_order": {"agree": 0, "disagree": 0, "too_close_to_tell": 3}, "mean_difference": 0.4, "mean_absolute_difference_as_percent_of_the_mean_size": 0.9, "mean_absolute_difference_in_changes_between_members_as_percent_of_their_mean_size": null}, "LDA against r²SCAN+rVV10": {"on_each_member's_sign": {"agree": 3, "disagree": 0}, "on_each_pair's_order": {"agree": 0, "disagree": 0, "too_close_to_tell": 3}, "mean_difference": -3.0, "mean_absolute_difference_as_percent_of_the_mean_size": 1.8, "mean_absolute_difference_in_changes_between_members_as_percent_of_their_mean_size": null}, "HSE06 against r²SCAN+rVV10": {"on_each_member's_sign": {"agree": 3, "disagree": 0}, "on_each_pair's_order": {"agree": 0, "disagree": 0, "too_close_to_tell": 3}, "mean_difference": 28.8, "mean_absolute_difference_as_percent_of_the_mean_size": 17.2, "mean_absolute_difference_in_changes_between_members_as_percent_of_their_mean_size": null}}}, {"quantity": "the barrier on the lowest free path found, in meV per formula unit", "methods_and_checks": ["DFT, from structures that the learned potential PET-MAD proposed. Each semilocal functional has its own relaxations, and any other method is a single point on those of r²SCAN+rVV10. A barrier is its top over the starting state, so it leaves out the larger climb from any lower structure on the way. On a free path the rows of atoms needn't reverse in step, so its barrier depends on the cell's size. The main method is r²SCAN+rVV10. The other methods have only the saddle that is highest in the main one. Barriers have no measured values. The nearest checks against measurements follow, for r²SCAN+rVV10. The steepest slope of a uniform reversal's energy against its polarisation, on the route where it's least, against the coercive fields along c of (111) HfO2 films with Ce, Y or Zr: 7.7 times as large on 5 values (mark 50%). This missed our marks. Films switch by nuclei and moving walls."], "members": [{"member": "n = 0 (Hf32O64)", "r²SCAN+rVV10": 60.9, "r²SCAN": 65.4, "PBEsol": 60.0, "LDA": 59.7}, {"member": "n = 1 (Hf30YScO63)", "r²SCAN+rVV10": 51.2, "r²SCAN": 55.6, "PBEsol": 50.5, "LDA": 49.5, "HSE06": 61.2}, {"member": "n = 2 (Hf28Y2Sc2O62)", "r²SCAN+rVV10": 35.3, "r²SCAN": 36.5, "PBEsol": 32.9, "LDA": 25.8, "HSE06": 33.8}]}, {"quantity": "the polarisation that reverses by the tetragonal structure, in μC/cm²", "methods_and_checks": ["DFT, from structures that the learned potential PET-MAD proposed. Each semilocal functional has its own relaxations, and any other method is a single point on those of r²SCAN+rVV10. The nearest checks against measurements follow, for r²SCAN+rVV10. The polarisation by the tetragonal route, against spontaneous ones inferred from Y-doped HfO2 films: 12% off on 3 values (mark 20%). This met our marks. That polarisation, against √3 times the remanent one of (111) HfO2 films with Ce, Y or Zr: 2.1 times as large on 5 values (mark 20%); the changes are 46% off; 2 of 2 go the right way. This missed our marks. A remanent value counts only the part of a film that is polar and switches."], "members": [{"member": "n = 0 (Hf32O64)", "r²SCAN+rVV10": 53.9, "r²SCAN": 52.2, "PBEsol": 54.4, "LDA": 56.9}, {"member": "n = 1 (Hf30YScO63)", "r²SCAN+rVV10": 49.8, "r²SCAN": 48.3, "PBEsol": 50.3, "LDA": 52.6}, {"member": "n = 2 (Hf28Y2Sc2O62)", "r²SCAN+rVV10": 44.9, "r²SCAN": 43.7, "PBEsol": 45.4, "LDA": 46.9}], "agreement": {"margin": 0.3, "all methods": {"on_each_member's_sign": {"agree": 3, "disagree": 0}, "on_each_pair's_order": {"agree": 3, "disagree": 0}}, "r²SCAN against r²SCAN+rVV10": {"on_each_member's_sign": {"agree": 3, "disagree": 0}, "on_each_pair's_order": {"agree": 3, "disagree": 0}, "mean_difference": -1.47, "mean_absolute_difference_as_percent_of_the_mean_size": 3.0, "mean_absolute_difference_in_changes_between_members_as_percent_of_their_mean_size": 5.6}, "PBEsol against r²SCAN+rVV10": {"on_each_member's_sign": {"agree": 3, "disagree": 0}, "on_each_pair's_order": {"agree": 3, "disagree": 0}, "mean_difference": 0.5, "mean_absolute_difference_as_percent_of_the_mean_size": 1.0, "mean_absolute_difference_in_changes_between_members_as_percent_of_their_mean_size": 0.0}, "LDA against r²SCAN+rVV10": {"on_each_member's_sign": {"agree": 3, "disagree": 0}, "on_each_pair's_order": {"agree": 3, "disagree": 0}, "mean_difference": 2.6, "mean_absolute_difference_as_percent_of_the_mean_size": 5.2, "mean_absolute_difference_in_changes_between_members_as_percent_of_their_mean_size": 11.1}}}, {"quantity": "the polarisation that reverses across the cation planes, in μC/cm²", "methods_and_checks": ["DFT, from structures that the learned potential PET-MAD proposed. Each semilocal functional has its own relaxations, and any other method is a single point on those of r²SCAN+rVV10. The nearest checks against measurements follow, for r²SCAN+rVV10. The polarisation by the tetragonal route, against spontaneous ones inferred from Y-doped HfO2 films: 12% off on 3 values (mark 20%). This met our marks. That polarisation, against √3 times the remanent one of (111) HfO2 films with Ce, Y or Zr: 2.1 times as large on 5 values (mark 20%); the changes are 46% off; 2 of 2 go the right way. This missed our marks. A remanent value counts only the part of a film that is polar and switches."], "members": [{"member": "n = 0 (Hf32O64)", "r²SCAN+rVV10": 68.2, "r²SCAN": 69.3, "PBEsol": 67.7, "LDA": 67.4}, {"member": "n = 1 (Hf30YScO63)", "r²SCAN+rVV10": 67.4, "r²SCAN": 68.4, "PBEsol": 67.1, "LDA": 66.9}, {"member": "n = 2 (Hf28Y2Sc2O62)", "r²SCAN+rVV10": 69.7, "r²SCAN": 70.3, "PBEsol": 69.4, "LDA": 69.8}], "agreement": {"margin": 0.3, "all methods": {"on_each_member's_sign": {"agree": 3, "disagree": 0}, "on_each_pair's_order": {"agree": 3, "disagree": 0}}, "r²SCAN against r²SCAN+rVV10": {"on_each_member's_sign": {"agree": 3, "disagree": 0}, "on_each_pair's_order": {"agree": 3, "disagree": 0}, "mean_difference": 0.9, "mean_absolute_difference_as_percent_of_the_mean_size": 1.3, "mean_absolute_difference_in_changes_between_members_as_percent_of_their_mean_size": 21.7}, "PBEsol against r²SCAN+rVV10": {"on_each_member's_sign": {"agree": 3, "disagree": 0}, "on_each_pair's_order": {"agree": 3, "disagree": 0}, "mean_difference": -0.367, "mean_absolute_difference_as_percent_of_the_mean_size": 0.5, "mean_absolute_difference_in_changes_between_members_as_percent_of_their_mean_size": 8.7}, "LDA against r²SCAN+rVV10": {"on_each_member's_sign": {"agree": 3, "disagree": 0}, "on_each_pair's_order": {"agree": 3, "disagree": 0}, "mean_difference": -0.4, "mean_absolute_difference_as_percent_of_the_mean_size": 0.7, "mean_absolute_difference_in_changes_between_members_as_percent_of_their_mean_size": 39.1}}}]}